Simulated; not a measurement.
{"formula": "Hf4Ta2Ga3C3", "space_group": "C2/c", "property": "electric field gradients and quadrupole couplings", "method": {"name": "r²SCAN", "program": "dft", "known_error": "In our tests on 74 crystals, 83 quadrupole couplings of various elements lay typically 10% from the measured ones, and within 25% four times in five, though small ones can be far off."}, "notes": ["The gradients are for atoms at rest. Vzz is the tensor's principal value of largest size. A coupling is the size of eQVzz/h, for the isotope's tabulated quadrupole moment Q (Stone, IAEA, INDC(NDS)-0833, 2021). A site's number counts its element's sites in the structure's order.", "Spin–orbit coupling is left out, which can move the gradients at and beside Hf and Ta. In our tests it moved some heavy elements' by next to nothing, and Bi's in Bi₂Se₃ by over half."], "caution": "Some of these results are doubtful; see the notes after them.", "structure": {"cell": {"a": 9.658, "b": 5.579, "c": 14.081, "beta": 103.24}, "sites": [["Hf", "8f", 0.115, 0.0794, 0.0944], ["Hf", "8f", 0.2165, 0.0853, 0.4056], ["Ta", "8f", 0.0575, 0.4149, 0.9169], ["Ga", "4e", 0, 0.8819, 0.25], ["Ga", "8f", 0.1493, 0.4338, 0.2488], ["C", "4c", 0.25, 0.25, 0], ["C", "8f", 0.0824, 0.2525, 0.5]], "relaxed_in": "r²SCAN", "starting_structure": "a calculated one from the Open Quantum Materials Database"}, "values": {"sites": {"Hf1": {"Vzz_1e21_V_per_m2": 5.86, "asymmetry": 0.3, "isotope": "177Hf", "quadrupole_coupling_size_MHz": 478, "highest_NQR_line_MHz": 101}, "Hf2": {"Vzz_1e21_V_per_m2": 5.89, "asymmetry": 0.35, "isotope": "177Hf", "quadrupole_coupling_size_MHz": 480, "highest_NQR_line_MHz": 102}, "Ta": {"Vzz_1e21_V_per_m2": 7.44, "asymmetry": 0.3, "isotope": "181Ta", "quadrupole_coupling_size_MHz": 571, "highest_NQR_line_MHz": 121}, "Ga1": {"Vzz_1e21_V_per_m2": -14.7, "asymmetry": 0.27, "Vzz_axis": "at 36° to its shortest bond (to Ta)", "isotope": "69Ga", "quadrupole_coupling_size_MHz": 60.8, "highest_NQR_line_MHz": 30.8}, "Ga2": {"Vzz_1e21_V_per_m2": -14.7, "asymmetry": 0.25, "Vzz_axis": "at 36° to its shortest bond (to Ta)", "isotope": "69Ga", "quadrupole_coupling_size_MHz": 60.7, "highest_NQR_line_MHz": 30.7}, "C1": {"Vzz_1e21_V_per_m2": 0.47, "asymmetry": 0.89}, "C2": {"Vzz_1e21_V_per_m2": 0.31, "asymmetry": 0.28}}}, "ground_state": {"method": "r²SCAN", "program": "dft", "energy_above_hull_meV_per_atom": 0, "magnetic_order": "none"}, "notes_on_the_results": {"notes": ["By Löwdin's projections, Ga1's p orbital along the axis of Vzz holds 1.04 electrons, and the two across it 0.66 each on average; Ga2's p orbital along the axis of Vzz holds 1.04 electrons, and the two across it 0.66 each on average. These counts move charge from anions to cations, so they compare only between sites with like neighbours, and to about 0.03 electron. In our tests such counts followed large changes of a gradient, but not always those of about 10%.", "At Hf1, Hf2, Ta, C1 and C2, a coarser mesh of k-points may change the gradient by up to a quarter, or by 0.04 × 10²¹ V/m² where it is small.", "Where the asymmetry is near 1, Vzz's sign and axis say little."]}, "run_times": {"this_property": ["r²SCAN single point with electric field gradients, 2 runs (24 atoms): 33 s (243 k-points) and 36 s (576 k-points) on 16 vCPUs.", "r²SCAN single point (24 atoms, 243 k-points): 93 s on 16 vCPUs (Intel Xeon).", "Together these used 43 vCPU-minutes."]}}